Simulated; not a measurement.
{"material": "amorphous Si₅₄N₃₆H₁₀ at 2.268 g/cm³", "family": "covalent amorphous films", "design": {"base": "Si", "second": "H", "second_percent": 10, "third": "N", "third_percent": 36, "fourth": null, "fourth_percent": 0, "packing": 85}, "nominal_atomic_percent": {"H": 10.0, "N": 36.0, "Si": 54.0}, "method": "One cell of this glass, which learned potentials quenched from the melt and DFT then relaxed. One cell's values scatter about the glass's. Springs hindered gas molecules from forming while it was hot, and where there is Si they also hinder any O from bonding to C or H. The density is an input. So fast a quench leaves far more dangling bonds than a real film has, and the composition may really crystallise or unmix. VASP then calculated the cells in r²SCAN+rVV10 at one k-point, without spin. A cell counts as relaxed if no force is over 0.15 eV/Å. A learned potential proposes how the ions follow a strain or a field, and directions in which it slides are pinned. That can leave one cell's modulus a fifth too high. The moduli are Voigt's averages, an upper bound. Neighbours are counted within 0.4 Å of the sum of their covalent radii but not across four-membered rings, and their means are over the atoms other than hydrogen. The mean bond length averages each kind of bond's median, and leaves out bonds to hydrogen. The formation energy is from the elements' crystals and molecules, whose runs had their own cutoff and k-meshes, with no correction. The electrons' responses are plain r²SCAN's. The spectrum is of independent electrons on a finer mesh, with the empty bands raised by HSE06's shift. The index is at 633 nm, from ε∞ in a finite field, with that spectrum's dispersion. A defect's absorption can pull a cell's index below √ε∞.", "check_against_measurements": {"summary": "Against measurements on deposited films, at their measured densities, this method's mean error, and its root-mean-square error in a change, were: Young's modulus 15% high and 31% (9 cases, and 4 with no value); index 31% high and 76% (10 cases, and 7 with no value); dielectric constant κ 4% low and 23% (13 cases, and 1 with no value). Over amorphous materials of all sorts, they were 1% high and 2% for 50 bond lengths, and 1% high and 13% for 53 coordination numbers. The index did no better than predicting no change. No formation energy or thermal conductivity was compared.", "properties": {"Young's modulus": {"bar": "missed, with an error in a change of 31%, against a bar of 22% and 143% for predicting no change", "least_change_taken_as_resolved": "37%"}, "dielectric constant κ": {"bar": "missed, with an error in a change of 23%, against a bar of 15% and 40% for predicting no change", "least_change_taken_as_resolved": "27%"}, "mean bond length": {"bar": "missed, with an error in a change of 2.7% among films, against a bar of 2% and 22% for predicting no change", "least_change_taken_as_resolved": "4%"}, "mean coordination number": {"bar": "missed, with an error in a change of 13% (15% among films), against a bar of 10% and 69% for predicting no change", "least_change_taken_as_resolved": "17%"}}, "failed": {"refractive index": "an error in a change of 76%, against a bar of 3.5% and 18% for predicting no change"}}, "atoms_in_the_cell": {"H": 10, "N": 38, "Si": 57}, "density_g_per_cm3": 2.268, "youngs_modulus_gpa": 132.084, "mean_coordination": 3.642, "mean_bond_length_angstrom": 1.969, "formation_energy_ev_per_atom": -0.503, "pressure_gpa": -4.143, "bulk_modulus_gpa": 76.854, "shear_modulus_gpa": 54.42, "failures": [], "structure_from_the_learned_potential": {"cubic_cell_side_angstrom": 11.62, "positions_angstrom": {"H": [[0.38, 9.616, 2.475], [3.495, 9.527, 5.177], [0.856, 6.698, 7.771], [7.425, 6.329, 10.506], [6.001, 3.702, 11.502], [1.929, 7.696, 6.234], [3.834, 3.812, 11.158], [6.206, 11.278, 6.528], [3.425, 6.551, 9.736], [1.595, 4.662, 1.295]], "N": [[0.237, 2.539, 2.082], [3.489, 6.012, 5.089], [10.738, 7.714, 3.719], [2.479, 1.367, 3.503], [11.542, 0.72, 3.988], [2.063, 7.961, 3.697], [7.31, 0.677, 4.392], [7.279, 5.818, 9.639], [3.522, 10.272, 2.713], [9.64, 7.902, 6.219], [4.439, 0.628, 4.859], [5.08, 8.024, 3.845], [9.279, 5.42, 5.011], [4.07, 3.327, 5.108], [8.894, 3.09, 6.86], [9.612, 3.838, 0.899], [10.701, 0.465, 6.248], [9.261, 2.86, 3.838], [9.278, 3.744, 9.677], [6.159, 2.327, 6.398], [0.63, 5.834, 5.071], [4.792, 4.813, 7.258], [0.384, 9.791, 5.077], [6.233, 5.284, 4.599], [7.944, 5.133, 2.313], [10.753, 5.092, 2.722], [10.652, 5.102, 7.299], [3.039, 10.11, 11.263], [6.692, 3.19, 8.698], [1.861, 1.678, 6.142], [7.01, 3.797, 11.433], [7.875, 7.604, 3.897], [3.756, 2.354, 8.196], [9.346, 10.149, 4.324], [7.607, 2.147, 1.955], [2.002, 4.283, 6.909], [11.325, 3.26, 5.512], [1.28, 11.593, 1.411]], "Si": [[9.52, 5.566, 1.563], [5.223, 3.222, 7.785], [9.227, 11.517, 10.902], [7.883, 3.669, 1.237], [7.911, 10.862, 3.51], [0.525, 8.778, 3.653], [7.762, 11.567, 8.875], [5.108, 6.685, 5.004], [7.559, 6.77, 8.206], [4.063, 7.698, 9.017], [7.618, 2.232, 3.654], [2.023, 6.865, 5.02], [0.215, 2.456, 9.077], [10.445, 3.378, 2.509], [3.845, 0.292, 3.246], [2.141, 10.894, 9.904], [0.211, 1.591, 5.494], [10.052, 3.627, 8.131], [7.749, 5.824, 3.887], [1.062, 3.377, 0.74], [0.323, 7.647, 8.768], [2.803, 10.966, 1.166], [9.627, 3.572, 5.354], [5.859, 3.551, 4.839], [9.878, 7.405, 0.23], [8.465, 9.198, 11.191], [4.597, 9.39, 10.657], [8.179, 9.066, 8.845], [6.61, 8.689, 3.174], [3.495, 4.636, 6.101], [3.541, 8.956, 3.804], [7.585, 2.185, 7.549], [6.085, 11.405, 0.457], [10.788, 11.049, 4.827], [10.877, 6.056, 4.084], [0.886, 9.759, 6.731], [0.427, 4.64, 6.298], [3.183, 2.502, 11.53], [5.591, 11.412, 9.8], [0.984, 1.05, 2.652], [5.991, 0.723, 5.542], [2.215, 9.041, 8.465], [9.353, 8.398, 4.551], [10.976, 11.145, 7.681], [10.835, 3.892, 10.828], [3.159, 1.832, 4.987], [7.589, 4.141, 9.857], [8.048, 0.518, 1.344], [3.648, 1.188, 9.581], [5.418, 6.547, 7.34], [9.386, 6.231, 6.707], [11.194, 6.268, 10.533], [10.159, 8.818, 7.654], [6.325, 9.074, 0.742], [4.47, 1.133, 1.283], [11.455, 0.202, 9.864], [2.113, 2.639, 7.611]]}}, "structure_relaxed_by_dft": {"cubic_cell_side_angstrom": 11.62, "positions_angstrom": {"H": [[0.354, 9.713, 2.585], [3.564, 9.596, 5.217], [1.012, 6.582, 7.909], [7.381, 6.31, 10.534], [6.028, 3.491, 11.471], [1.995, 7.627, 6.357], [3.874, 3.832, 11.22], [6.189, 11.272, 6.569], [3.291, 6.596, 9.622], [1.647, 4.634, 1.274]], "N": [[0.25, 2.529, 2.085], [3.484, 6.011, 5.048], [10.726, 7.723, 3.736], [2.497, 1.366, 3.482], [11.559, 0.715, 3.982], [2.042, 8.048, 3.799], [7.287, 0.663, 4.386], [7.3, 5.784, 9.667], [3.565, 10.286, 2.713], [9.502, 7.764, 6.171], [4.458, 0.657, 4.837], [5.072, 8.025, 3.849], [9.259, 5.368, 4.98], [4.08, 3.328, 5.093], [8.917, 3.13, 6.86], [9.615, 3.843, 0.888], [10.682, 0.56, 6.248], [9.269, 2.818, 3.831], [9.302, 3.733, 9.685], [6.18, 2.349, 6.384], [0.629, 5.867, 5.076], [4.788, 4.842, 7.23], [0.256, 9.822, 5.182], [6.226, 5.271, 4.581], [7.939, 5.1, 2.297], [10.739, 5.079, 2.73], [10.656, 5.095, 7.28], [3.071, 10.132, 11.239], [6.708, 3.211, 8.675], [1.871, 1.689, 6.142], [7.017, 3.726, 11.422], [7.864, 7.583, 3.833], [3.779, 2.38, 8.189], [9.298, 10.155, 4.34], [7.615, 2.128, 1.948], [2.009, 4.287, 6.882], [11.35, 3.287, 5.457], [1.318, 11.575, 1.403]], "Si": [[9.52, 5.566, 1.56], [5.24, 3.259, 7.774], [9.333, 11.54, 10.956], [7.885, 3.646, 1.228], [7.89, 10.853, 3.491], [0.485, 8.841, 3.757], [8.169, 11.589, 8.715], [5.106, 6.675, 4.992], [7.54, 6.724, 8.231], [3.903, 7.769, 8.909], [7.626, 2.208, 3.644], [2.027, 6.901, 5.08], [0.279, 2.517, 9.093], [10.455, 3.361, 2.515], [3.887, 0.328, 3.213], [2.159, 10.973, 9.912], [0.229, 1.611, 5.477], [10.101, 3.628, 8.136], [7.741, 5.802, 3.86], [1.059, 3.363, 0.73], [0.297, 7.486, 8.84], [2.848, 10.966, 1.148], [9.643, 3.553, 5.335], [5.848, 3.53, 4.828], [9.914, 7.452, 0.346], [8.508, 9.193, 11.152], [4.595, 9.411, 10.554], [8.211, 9.0, 8.798], [6.584, 8.66, 3.113], [3.492, 4.644, 6.07], [3.543, 9.009, 3.85], [7.622, 2.195, 7.548], [6.153, 11.442, 0.327], [10.742, 11.098, 4.851], [10.882, 6.063, 4.078], [0.375, 9.674, 6.921], [0.434, 4.654, 6.279], [3.202, 2.51, 11.507], [5.732, 11.413, 9.638], [0.996, 1.032, 2.638], [5.99, 0.711, 5.561], [1.988, 9.134, 8.484], [9.321, 8.384, 4.544], [10.603, 11.392, 7.827], [10.806, 3.924, 10.859], [3.154, 1.832, 4.974], [7.599, 4.113, 9.864], [8.097, 0.508, 1.33], [3.754, 1.19, 9.574], [5.379, 6.574, 7.338], [9.306, 6.121, 6.686], [11.248, 6.26, 10.681], [10.142, 8.509, 7.646], [6.315, 9.114, 0.67], [4.511, 1.125, 1.227], [11.541, 0.318, 9.936], [2.129, 2.658, 7.605]]}}, "run_times": ["melt and quenches on learned NEPs in LAMMPS, and an anneal on PET-MAD-S 1.6, 6 runs (105 to 109 atoms): 4,691 to 6,679 s each on 4 vCPUs (AMD EPYC).", "r²SCAN+rVV10 relaxation in VASP, 6 runs (105 to 109 atoms): 409 to 1,550 s each on 16 vCPUs (AMD EPYC, Intel Xeon).", "r²SCAN response to a field in VASP, 4 runs (108 to 109 atoms): 1,002 to 2,530 s each on 16 vCPUs (AMD EPYC, Intel Xeon).", "r²SCAN response to a field in VASP (again, by damped steps, as the Born charges had missed their sum rule), 3 runs (108 to 109 atoms): 2,239 to 5,019 s each on 16 vCPUs (AMD EPYC, Intel Xeon).", "r²SCAN+rVV10 force constants in VASP, 4 runs (108 to 109 atoms): 698 to 1,229 s each on 16 vCPUs (AMD EPYC, Intel Xeon).", "r²SCAN+rVV10 elastic constants in VASP, 6 runs (105 to 109 atoms): 845 to 1,947 s each on 16 vCPUs (AMD EPYC, Intel Xeon).", "HSE06 levels in VASP, 4 runs (108 to 109 atoms): 115 to 173 s each on 16 vCPUs (AMD EPYC, Intel Xeon).", "r²SCAN optical spectrum in VASP, 4 runs (108 to 109 atoms): 595 to 924 s each on 16 vCPUs (AMD EPYC, Intel Xeon)."]}